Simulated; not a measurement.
{"formula": "BaZn2Sn2", "space_group": "P4/nmm", "property": "plasma frequency and Fermi velocity", "method": {"name": "r²SCAN", "program": "The DFT code and BoltzTraP2 26.3.1", "known_error": "In our tests on 28 metals, its plasma frequencies missed the measured ones by 13% in the median and were mostly too high, most of all in the magnets Fe and FeSn, at 1.7 and 2.6 times the measured."}, "notes": ["BoltzTraP2 interpolated the bands from 1350 irreducible k-points. The sums over the Fermi surface are at 300 K, without spin–orbit coupling. The plasma frequency is Drude's, unscreened. All electrons are taken to have one mean free path λ, which isn't calculated. Correlations that make electrons heavier are left out."], "structure": {"origin_choice": 2, "cell": {"a": 4.764, "c": 11.274}, "sites": [["Ba", "2c", 0.25, 0.25, 0.2421], ["Zn", "2a", 0.75, 0.25, 0], ["Zn", "2c", 0.25, 0.25, 0.6346], ["Sn", "2b", 0.75, 0.25, 0.5], ["Sn", "2c", 0.25, 0.25, 0.8722]], "relaxed_in": "r²SCAN", "starting_structure": "a measured one from the Crystallography Open Database"}, "values": {"plasma_frequency_eV": 4.67, "rms_fermi_velocity_1e5_m_per_s": 9.58, "resistivity_times_mean_free_path_1e-16_ohm_m2": 24.1, "lowest_plasma_frequency_eV": 1.92, "highest_plasma_frequency_eV": 5.56, "resistivity_times_mean_free_path_along_best_axis_1e-16_ohm_m2": 17.8, "resistivity_times_mean_free_path_along_worst_axis_1e-16_ohm_m2": 85.1}, "ground_state": {"method": "r²SCAN", "program": "dft", "energy_above_hull_meV_per_atom": 0, "magnetic_order": "none"}, "notes_on_the_results": {"notes": ["The plasma frequency is 5.56 eV in the ab plane and 1.92 along c, with a root mean square of 4.67.", "The resistivity times λ is 17.8 × 10⁻¹⁶ Ω m² in the ab plane and 85.1 along c, with a harmonic mean of 24.1."]}, "run_times": {"this_property": ["r²SCAN single point with band energies (10 atoms, 192 k-points, bands at 40 k-points): 16 s on 4 vCPUs (AMD EPYC).", "r²SCAN single point with band energies, 8 runs (10 atoms, 192 k-points): from 8 s (bands at 92 k-points) to 66 s (bands at 1,350 k-points) on 16 vCPUs, summing to 3.1 min.", "BoltzTraP2, band interpolation and Boltzmann transport, 5 runs (10 atoms): from 5 s (5 bands, 40 irreducible k-points) to 16 s (6 bands, 1,350 irreducible k-points) on 4 vCPUs (Intel Xeon), summing to 47 s.", "Together these used 53 vCPU-minutes."]}}